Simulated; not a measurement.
{"subject": "Diffusion of one Bi adatom on Ge(100)-(2×1), with one H on each dimer atom", "series": ["Adatoms on Ge(100)-(2×1), with one H on each dimer atom, in which the adatom changes"], "substrate": "The cell has Ge₅₆H₂₄ and one adatom, in 11.31 × 11.31 Å at 90°, and is 26.2 Å high. The slab was cut from the bulk crystal, with 7 atomic layers and an H-capped back. The lowest 2 layers and their H are held. Its lattice constants are r²SCAN+rVV10's. The clean slab was relaxed in each semilocal method, also from one random shake, which found nothing lower by over 0.02 eV.", "method": {"r²SCAN+rVV10": "Plane-wave PAW in the DFT code, with a cutoff of 510 eV (the middle of a smooth one), 2 × 2 k-points shifted off Γ, Gaussian smearing of 0.01 eV extrapolated to zero, and a dipole correction. Spin is collinear, with a free moment. Each site and saddle is converged to 0.03 eV/Å on DFT's own forces, and each saddle's DFT curvature along its path is negative or nearly zero, unless a doubt says otherwise. Forces had an SCF tolerance of 1e-6 eV an atom, which is looser than the default. Each energy had the default, and the program's search for lower electronic states.", "rev-vdW-DF2": "Converged in the same way in the same cell, with a cutoff of 510 eV. Its points began at r²SCAN+rVV10's, and it had no search of its own for other sites or paths.", "PBEsol": "Converged in the same way in the same cell, with a cutoff of 510 eV. Its points began at r²SCAN+rVV10's, and it had no search of its own for other sites or paths.", "HSE06+D3(BJ)": "Single points on r²SCAN+rVV10's structures, at 510 eV, with the search for lower electronic states. D3 has its published weights, under which its coefficients can jump along a path, so the barriers are HSE06's without it. Only each route's highest saddle was repeated.", "search": "The learned potential PET-MAD-S v1.6.0, corrected to this case's 237 r²SCAN+rVV10 points, proposed the structures. From 16 unlike places it found 37 sites and traced 226 paths between sites. Exchange with the surface's atoms isn't covered. Every energy here is DFT's, but which sites a saddle joins, and the stability of each point in other directions, rest on that corrected potential. Two uncorrected potentials also relaxed starts on and between the surface's caps. DFT tried 3 proposals of theirs, which gave no site under the lowest until then. Routes that stop at a minimum beneath the surface weren't sought.", "left_out": "The energies have no zero-point or thermal part, and no spin–orbit coupling. The cell is neutral, and the surface has no defects but those named."}, "known_errors": ["Against 87 measured barriers on flat faces, mostly of metals, r²SCAN+rVV10's median error is 26% (0.08 eV), more often too high than too low, which misses our mark of 20%. Between cases that share an adatom or a substrate and differ by over 0.1 eV, it has the right order in 169 of 186 pairs, with a mean error of 47% of the mean difference. The measurements have errors too, and those of different laboratories sometimes differ severalfold. Only 9 of them aren't on metals (Ge(001), Si(001), TiO2(110), graphene), and there the median error is 31% (0.09 eV), or 26% in PBEsol.", "Against 26 measured adsorption energies of metal atoms, nearly all on metals, r²SCAN+rVV10's median error is 26% (0.53 eV; always guessing the measured median gives 15%), and it binds too strongly in 21. That misses our mark of 10%.", "A harder search from other starts, begun on another potential, was made for 19 random cases of this sort (4 slower ones, on the less symmetric faces above all, had not ended, and may do worse). It changed 1 of 18 barriers by over 0.03 eV (+0.12 eV), and 3 more had a value in only one of the searches. Rearranged structures are only met by chance, and it met one over 0.1 eV below the usual search's lowest in 4 of those cases. In one its lowest site was 0.1 eV (3%) lower.", "Thicker or wider slabs of this sort weren't tried with an adatom."], "meanings": "An adsorption energy is from the clean slab and the free atom, and is negative where the atom binds. A barrier for hopping is the highest saddle on the lowest route that was found from the adatom's lowest site to a copy of it, less that site's energy. A structure counts as rearranged, and not as a site, if an atom of the slab has left its place, or if the adatom lies over 2 Å below where it would touch the slab from above (by covalent radii). Hydrogen isn't counted in that height, and at a site the hydrogens may have turned, and one may have left its atom, by up to 4.2 Å.", "doubts": ["Some of these results are doubtful; see the notes after them."], "energies_eV": {"barrier for hopping, in the easiest direction": {"r²SCAN+rVV10": 1.471, "rev-vdW-DF2": 1.176, "PBEsol": 1.123, "HSE06": 1.58}, "barrier for hopping, in any other direction": {"r²SCAN+rVV10": 1.884, "rev-vdW-DF2": 1.489, "PBEsol": 1.59, "HSE06": 1.993}, "adsorption energy": {"r²SCAN+rVV10": -1.893, "rev-vdW-DF2": -2.076, "PBEsol": -2.037, "HSE06+D3(BJ)": -2.12}, "adsorption energy in a structure with a surface bond to H opened": {"r²SCAN+rVV10": -1.267, "rev-vdW-DF2": -1.52, "PBEsol": -1.502}}, "agreement_between_methods": ["The barrier for hopping spans 0.457 eV among these 4 methods, or 34% of their mean size.", "The adsorption energy spans 0.227 eV among these 4 methods, or 11% of their mean size.", "The adsorption energy in a structure with a surface bond to H opened spans 0.253 eV among these 3 methods, or 18% of their mean size.", "They agree on the sign of each energy that more than one of them gives."], "rates_per_second": {"about": "At 25, 100, 250 and 400 °C, for crossing one copy of that saddle from the site that its barrier counts from, by transition-state theory with no tunnelling or recrossing. Every method takes r²SCAN+rVV10's prefactors, which treat the adatom alone, on a held slab, as a quantum harmonic oscillator. The prefactors haven't been checked against measurements, and an error of 0.1 eV in a barrier changes a rate 49-fold at 25 °C and 5.6-fold at 400 °C.", "hopping, in the easiest direction": {"prefactor": "3.5e11, 3.5e11, 3.6e11, 3.6e11 (from vibrations of 0.6, 2.9 and 3.0 THz at the site, and 3.8 and 4.1 THz across the saddle)", "r²SCAN+rVV10": "4.8e-14, 4.8e-9, 2.4e-3, 3.5e0", "rev-vdW-DF2": "4.7e-9, 4.6e-5, 1.7e0, 5.6e2", "PBEsol": "3.7e-8, 2.4e-4, 5.4e0, 1.4e3", "HSE06": "6.9e-16, 1.6e-10, 2.1e-4, 5.3e-1", "fastest_over_slowest": "5.3e7, 1.5e6, 2.5e4, 2.6e3"}, "hopping, in any other direction": {"prefactor": "1.1e12, 1.1e12, 1.1e12, 1.1e12 (from vibrations of 0.6, 2.9 and 3.0 THz at the site, and 2.0 and 2.7 THz across the saddle)", "r²SCAN+rVV10": "1.6e-20, 3.9e-14, 7.7e-7, 8.6e-3", "rev-vdW-DF2": "7.4e-14, 8.5e-9, 4.9e-3, 7.8e0", "PBEsol": "1.5e-15, 3.7e-10, 5.3e-4, 1.4e0", "HSE06": "2.2e-22, 1.3e-15, 6.9e-8, 1.3e-3", "fastest_over_slowest": "3.3e8, 6.4e6, 7.2e4, 5.9e3"}}, "routes_in_r²SCAN+rVV10": {"barrier for hopping, in the easiest direction": "The route runs across the dimer rows. On the corrected potential the route has 9 moves, of 0.1, 2.3, 0.1, 0.1, 3.1, 0.2, 0.1, 2.3 and 0.1 Å, and advances by (5.7, -5.7) Å. A move of under 0.3 Å is the surface's own rearrangement, such as a dimer's flip.", "barrier for hopping, in any other direction": "The route runs along the dimer rows. On the corrected potential the route has 2 moves, of 0.1 and 3.9 Å, and advances by (2.8, 2.8) Å. A move of under 0.3 Å is the surface's own rearrangement, such as a dimer's flip."}, "sites_and_saddles_in_r²SCAN+rVV10": {"lowest site": {"nearest_neighbours_A": "2 Ge at 2.70", "height_over_the_clean_slab's_outermost_atom_A": 0.56, "most_displaced_atom_of_the_slab": "H, by 1.61 Å, with its neighbours 1 Ge at 1.55 Å", "adatom's_Bader_charge_e": 0.14, "adatom's_Hirshfeld_moment_muB": 0.79, "cell's_moment_muB": 1.0, "highest_filled_and_lowest_empty_level_at_the_sampled_k_points_from_the_vacuum_eV": {"r²SCAN+rVV10": [-4.78, -3.97], "HSE06+D3(BJ)": [-4.95, -3.8]}, "atoms_around_the_adatom_A": "Bi 0.00 0.00 0.00; Ge 1.38 -1.38 -1.87; Ge -1.38 1.38 -1.87; H 2.33 -2.33 -1.11; H -2.33 2.33 -1.11; Ge 2.78 0.05 -3.26; Ge 0.05 2.78 -3.26; Ge -2.78 -0.05 -3.26; Ge -0.05 -2.78 -3.26"}, "saddle of the hop in the easiest direction": {"energy_over_the_lowest_site_eV": 1.471, "nearest_neighbours_A": "1 H at 1.79, 1 H at 1.80, 1 Ge at 3.02, 1 Ge at 3.04", "height_over_the_clean_slab's_outermost_atom_A": 0.03, "most_displaced_atom_of_the_slab": "H, by 2.84 Å, with its neighbours 1 Bi at 1.80 Å", "adatom's_Bader_charge_e": 0.66, "adatom's_Hirshfeld_moment_muB": -0.01, "cell's_moment_muB": 1.0, "highest_filled_and_lowest_empty_level_at_the_sampled_k_points_from_the_vacuum_eV": {"r²SCAN+rVV10": [-4.72, -4.32], "HSE06+D3(BJ)": [-4.82, -4.21]}, "adatom's_rough_share_of_the_motion_along_the_path": 0.61, "atoms_around_the_adatom_A": "Bi 0.00 0.00 0.00; H -0.11 -0.11 -1.79; H -1.27 -1.28 0.12; Ge -1.92 1.86 -1.40; Ge 1.87 -1.93 -1.43; Ge -0.13 2.88 -2.76; Ge 2.88 -0.13 -2.76; Ge -2.94 0.07 -2.76; Ge 0.07 -2.94 -2.76"}, "saddle of the hop in another direction": {"energy_over_the_lowest_site_eV": 1.884, "nearest_neighbours_A": "4 Ge at 2.97", "height_over_the_clean_slab's_outermost_atom_A": 0.15, "most_displaced_atom_of_the_slab": "H, by 1.41 Å, with its neighbours 1 Ge at 1.55 Å", "adatom's_Bader_charge_e": 0.25, "adatom's_Hirshfeld_moment_muB": -0.15, "cell's_moment_muB": 1.0, "highest_filled_and_lowest_empty_level_at_the_sampled_k_points_from_the_vacuum_eV": {"r²SCAN+rVV10": [-4.73, -4.24], "HSE06+D3(BJ)": [-4.8, -4.07]}, "adatom's_rough_share_of_the_motion_along_the_path": 0.8, "atoms_around_the_adatom_A": "Bi 0.00 0.00 0.00; Ge -2.58 0.04 -1.46; Ge 2.58 -0.04 -1.46; Ge -0.04 2.58 -1.46; Ge 0.04 -2.58 -1.46; H 3.47 -0.93 -0.55; H -3.47 0.93 -0.55; H -0.94 3.47 -0.55; H 0.93 -3.47 -0.55; Ge 1.46 -1.46 -3.05; Ge -1.46 1.46 -3.05"}, "other site 1": {"energy_over_the_lowest_site_eV": 0.626, "nearest_neighbours_A": "1 H at 1.80, 1 Ge at 2.70", "height_over_the_clean_slab's_outermost_atom_A": 1.03, "most_displaced_atom_of_the_slab": "H, by 2.08 Å, with its neighbours 1 Bi at 1.80 Å", "adatom's_Bader_charge_e": 0.37, "adatom's_Hirshfeld_moment_muB": 0.86, "cell's_moment_muB": 1.0, "highest_filled_and_lowest_empty_level_at_the_sampled_k_points_from_the_vacuum_eV": {"r²SCAN+rVV10": [-4.81, -3.76]}, "atoms_around_the_adatom_A": "Bi 0.00 0.00 0.00; H 0.93 1.52 0.25; Ge -0.72 0.88 -2.44; H 2.76 -2.60 -1.03; H -3.18 -2.29 -1.04; Ge -1.71 -0.94 -3.75"}, "structure with a surface bond to H opened": {"found": "Apart from the search, by a relaxation that began with the atom inside such a bond. Here one Ge–H bond has gone from 1.54 to 3.25 Å, with that H 1.80 Å from the adatom. Any other method relaxed this structure.", "nearest_neighbours_A": "1 H at 1.80, 1 Ge at 2.70", "height_over_the_clean_slab's_outermost_atom_A": 1.05, "most_displaced_atom_of_the_slab": "H, by 2.07 Å, with its neighbours 1 Bi at 1.80 Å", "adatom's_Hirshfeld_moment_muB": 0.87, "atoms_around_the_adatom_A": "Bi 0.00 0.00 0.00; H 1.58 0.79 0.35; Ge 0.88 -0.68 -2.46; H -2.60 2.82 -1.05; H -2.29 -3.14 -1.06; Ge -0.95 -1.67 -3.77"}}, "clean_surface": {"band_edges_on_a_Γ_centred_2x2_mesh_from_the_vacuum_eV": {"r²SCAN+rVV10": [-4.9, -3.54], "HSE06+D3(BJ)": [-5.07, -3.34]}, "the_same_at_the_k_points_of_the_adatom's_runs,_which_can_miss_the_edges": {"r²SCAN+rVV10": [-4.93, -3.54], "HSE06+D3(BJ)": [-5.11, -3.32]}}, "free_atom": {"moment_muB": {"r²SCAN+rVV10": 3.0, "rev-vdW-DF2": 3.0, "PBEsol": 3.0, "HSE06+D3(BJ)": 3.0}}, "notes_on_the_results": {"doubts": ["The search's lowest site opens no bond of the surface's caps. A separate start, with the atom inside one of the surface's bonds to H, ended with one Ge–H bond open, 0.63 eV higher in r²SCAN+rVV10. That is only a local minimum, and other such structures, which can be far lower, weren't sought.", "The search in r²SCAN+rVV10 ended with a site or path that DFT hadn't converged and that might change a barrier.", "The search in r²SCAN+rVV10 stopped at its limit of paths or time, with rival routes untraced, so a barrier may be too high, and the direction that is called the easiest is only the easiest that was found.", "At the saddle of the hop in the easiest direction one Ge–H bond has gone from 1.54 to 3.55 Å, with that H 1.80 Å from the adatom, and one Ge–H bond has gone from 1.54 to 2.71 Å, with that H 1.79 Å from the adatom. So that barrier is of a move that breaks or stretches such a bond, and only the corrected potential says that it's remade afterwards.", "For the saddle of the hop in another direction, the program warned in r²SCAN+rVV10 that it couldn't confirm the electronic state as the lowest.", "For the saddle of the hop in another direction, the program warned in HSE06+D3(BJ) that it couldn't confirm the electronic state as the lowest."]}, "run_times": ["r²SCAN+rVV10 relaxation of a clean slab (80 atoms): 104 s on 16 vCPUs (AMD EPYC).", "search for sites and paths on the learned potential PET-MAD-S v1.6.0 (81 atoms): 409 s on 8 vCPUs (AMD EPYC).", "r²SCAN+rVV10 single points that steer the search in the DFT code, 78 runs (81 atoms): 12 to 39 s each on one H100.", "search for sites and paths on the learned potential PET-MAD-S v1.6.0, corrected to the DFT points so far (81 atoms): 3,345 s on 8 vCPUs (Intel Xeon).", "search for sites and paths on the learned potential PET-MAD-S v1.6.0, corrected to the DFT points so far, 10 runs (81 atoms): 1,486 to 11,496 s each on 16 vCPUs (AMD EPYC, Intel Xeon).", "r²SCAN+rVV10 points that settle a minimum, and its search for lower states, in the DFT code, 4 runs (81 atoms): 32 to 58 s each on one H100.", "r²SCAN+rVV10 points that settle a saddle, and its search for lower states, in the DFT code, 16 runs (81 atoms): 36 to 92 s each on one H100.", "search for sites between the caps, on the learned potential PET-MAD-S v1.6.0 (81 atoms): 117 s on 16 vCPUs (Intel Xeon).", "search for sites between the caps, on the learned potential PET-OMat-S v1.0.0 (81 atoms): 81 s on 16 vCPUs (AMD EPYC).", "r²SCAN+rVV10 single point of a clean slab, with the search for lower states, in the DFT code (80 atoms): 138 s on 16 vCPUs (AMD EPYC).", "r²SCAN+rVV10 states of a free atom in the DFT code (1 atoms): 66 s on 8 vCPUs (AMD EPYC).", "r²SCAN+rVV10 single point of a clean slab, for its band edges, in the DFT code (80 atoms): 9 s on one H200.", "rev-vdW-DF2 relaxation of a clean slab, 2 runs (80 atoms): 44 to 374 s each on 16 vCPUs (AMD EPYC 9755, Intel Xeon 6975P-C).", "rev-vdW-DF2 points that settle a minimum, and its search for lower states, in the DFT code, 2 runs (81 atoms): 37 to 41 s each on one H100.", "PBEsol relaxation of a clean slab, 2 runs (80 atoms): 28 to 129 s each on 16 vCPUs (Intel Xeon).", "PBEsol points that settle a minimum, and its search for lower states, in the DFT code, 2 runs (81 atoms): 30 to 38 s each on one H100.", "r²SCAN+rVV10 single points for the adatom's vibrations in the DFT code, 3 runs (81 atoms): 28 to 38 s each on one H100.", "rev-vdW-DF2 single point of a clean slab, with the search for lower states, in the DFT code (80 atoms): 160 s on 16 vCPUs (AMD EPYC).", "rev-vdW-DF2 states of a free atom in the DFT code (1 atoms): 38 s on 8 vCPUs (AMD EPYC).", "rev-vdW-DF2 points that settle a saddle, and its search for lower states, in the DFT code, 4 runs (81 atoms): 34 to 92 s each on one H100.", "PBEsol single point of a clean slab, with the search for lower states, in the DFT code (80 atoms): 98 s on 16 vCPUs (Intel Xeon).", "PBEsol states of a free atom in the DFT code (1 atoms): 16 s on 8 vCPUs (AMD EPYC).", "PBEsol points that settle a saddle, and its search for lower states, in the DFT code, 4 runs (81 atoms): 35 to 51 s each on one H100.", "HSE06+D3(BJ) single point of a clean slab, with the search for lower states, in the DFT code (80 atoms): 1,901 s on 32 vCPUs (AMD EPYC 9755).", "HSE06+D3(BJ) states of a free atom in the DFT code (1 atoms): 33 s on 8 vCPUs (AMD EPYC).", "HSE06+D3(BJ) single point of a clean slab, for its band edges, in the DFT code (80 atoms): 112 s on 32 vCPUs (AMD EPYC 9755).", "HSE06+D3(BJ) single points, with the search for lower states, in the DFT code (81 atoms): 185 s on one H100."]}